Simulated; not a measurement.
{"formula": "HfAgAuIn", "space_group": "F-43m", "property": "optical response and colour of a metal", "method": {"name": "r²SCAN", "program": "dft", "known_error": "In our tests on 21 metals, its reflectance near 633 nm missed the measured one by 4 percentage points in the median, but by 19 to 28 in copper, TiN and AuAl₂, and in an earlier test by 38 in VN."}, "notes": ["The spectrum is that of independent particles, without local fields or spin–orbit coupling. The free electrons' damping isn't calculated, but taken as 0.1 eV. The transitions between bands are smeared by 0.1 eV, and their lifetimes, which would smooth peaks and dips, are left out.", "A reflectance is a flat surface's at normal incidence, and the colour is that of its mirror reflection in daylight. They and ε are means over polarisations. The film is free-standing and has that mean ε, and the sunlight is AM1.5G. The sphere is far smaller than the wavelength, and a value for a range is a mean over photon energy.", "r²SCAN puts the filled d bands of Ag and Au too high, so any transitions from them begin too low, in a true metal by some tenths of an eV.", "The lowest plasmon is taken as the first energy at which ε₁ rises through zero with an ε₂ under 2, or under 5 if that zero is sharp. The strongest peak of energy loss can lie far higher. Over 8 eV ε₁ often grazes zero, so the plasmon can be many eV wide, and another zero could have counted. Its energy hasn't been tested against measurement."], "values": {"unscreened_plasma_energy_of_free_electrons_eV": 5.25, "lowest_plasmon_eV": 12.42, "interband_onset_eV": 0.4, "reflectance_percent": {"450 nm": 52, "550 nm": 55, "633 nm": 52, "650 nm": 51}, "permittivity_at_633_nm": {"ε1": 5.2, "ε2": 22}, "interband_ε2": {"0.5 eV": 6.7, "0.75 eV": 14, "1 eV": 14, "1.25 eV": 18, "1.5 eV": 22, "2 eV": 22, "3 eV": 14, "5 eV": 9.2}, "colour_CIELAB": {"L*": 78, "a*": -3, "b*": 2, "C*": 4}, "sunlight_absorbed_by_an_opaque_piece_percent": 45, "daylight_through_a_10_nm_film_percent": 21, "absorption_of_a_small_sphere_in_water_um2_per_um3": {"400 to 700 nm": 14, "700 to 1350 nm": 5.8}, "mean_interband_ε2_from_800_to_2500_nm": 16}, "structure": {"cell": {"a": 6.725}, "sites": [["Hf", "4a", 0, 0, 0], ["Ag", "4c", 0.25, 0.25, 0.25], ["Au", "4d", 0.75, 0.75, 0.75], ["In", "4b", 0.5, 0.5, 0.5]], "relaxed_in": "r²SCAN", "starting_structure": "a calculated one from the Alexandria database"}, "ground_state": {"method": "r²SCAN", "program": "dft", "energy_above_hull_meV_per_atom": 130, "magnetic_order": "none"}, "notes_on_the_results": {"notes": ["The mean ε₁ first rises through zero at 1.04 eV, but with an ε₂ of 16 that is too damped to count as a plasmon. The lowest zero that is sharp, or has little loss, is the plasmon at 12.42 eV.", "Up to 8 eV, the mean ε₂ of the transitions between bands has local peaks of 24 at 1.6 eV, 15 at 3.9 eV and 6.5 at 6.8 eV. It first reaches 1 at 0.40 eV. A clear window, in which it stays under 1 just above the plasmon, is looked for only where the plasmon lies under 5 eV.", "Between 0.5 and 5 eV, a small sphere of it in water absorbs with its most prominent peak at 3.40 eV, where its cross-section for each volume is 30 μm² per μm³ and ε is 0.26 + 11i. By 5 eV that cross-section has risen further, to 57. The sphere's plasmon needs ε₁ near −3.5 and a small ε₂."]}, "run_times": {"this_property": ["r²SCAN single point with independent-particle optics (4 atoms, 9×9×9 k-mesh, 67 bands, k·p interpolation between the k-points): 12 s on 4 vCPUs (AMD EPYC)."]}}